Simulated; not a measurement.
{"formula": "Tl4BiBr7", "space_group": "C2/m", "property": "orbital make-up of the electronic states", "method": {"name": "r²SCAN+rVV10, with Löwdin's projections of the states", "program": "our DFT code", "known_error": "In our tests on 61 crystals, our DFT code and VASP agreed within 0.05 eV on a centre and 1 point on a share nine times in ten, but another choice of orbitals often changes a share by 10 to 60% of itself, and typically moves a centre by 0.1 eV, or by 0.3 for an early metal's d and 0.7 for a metal's p."}, "notes": ["Our DFT code projects the states on free atoms' orbitals, made orthogonal by Löwdin's method, and our own script averages over energy, so counts and shares are approximate.", "A shell's centre is the mean energy of the middle 80% of its filled states, over all its element's atoms, and its marks are the means around their 10% and 90% points. Its count includes its share of the bonds, so a formally empty shell has one too.", "Energies are from the valence-band top, and states are counted down to −17 eV. A shell may have gaps between its marks, so its centre is a mean and needn't be a level. Weight in a distant band can pull a mark far out, and the centre too.", "The shares of the highest filled and the lowest empty state are means over any states that are degenerate with them. Those within 0.3 eV can differ, since a flatter band nearby can outweigh that state.", "The rest of the states lies in shells that aren't named, such as most elements' outer s, or in no orbital, as between the atoms.", "These states are calculated without spin–orbit coupling, which would split Bi 6p, Br 4p and Tl 6p.", "The remaining notes are on the crystal's structure and ground state.", "Without spin–orbit coupling, the gap in r²SCAN+rVV10 of a compound of Pb, Bi or Po can be far wider than the real one, as it is in PbTe and Bi₂Te₃.", "With spin–orbit coupling a gap in r²SCAN+rVV10 is usually too narrow, so it needn't be nearer the real one than the gap without."], "values": {"filled_shells": {"Tl 6s": {"electrons_per_atom": 1.9, "centre_eV": -3.64, "lower_mark_eV": -5.1, "upper_mark_eV": -0.5}, "Tl 6p": {"electrons_per_atom": 0.8, "centre_eV": null, "lower_mark_eV": null, "upper_mark_eV": -0.9}, "Bi 6s": {"electrons_per_atom": 2.0, "centre_eV": -9.89, "lower_mark_eV": -13.6, "upper_mark_eV": -2.8}, "Bi 6p": {"electrons_per_atom": 2.0, "centre_eV": null, "lower_mark_eV": null, "upper_mark_eV": -2.5}, "Br 4p": {"electrons_per_atom": 5.4, "centre_eV": -1.71, "lower_mark_eV": -3.9, "upper_mark_eV": -0.6}}, "shares_within_0.3_eV_of_the_valence_band_top_percent": {"Br 4p": 68, "Tl 6s": 27, "Tl 6p": 3, "Bi 6s": 1, "the rest": 1}, "shares_within_0.3_eV_of_the_conduction_band_bottom_percent": {"Bi 6p": 72, "Br 4p": 14, "Tl 6p": 3, "the rest": 11}, "shares_of_the_highest_filled_state_percent": {"Br 4p": 65, "Tl 6s": 33, "Tl 6p": 2, "the rest": 1}, "shares_of_the_lowest_empty_state_percent": {"Bi 6p": 77, "Br 4p": 8, "Tl 6p": 4, "the rest": 10}}, "structure": {"cell": {"a": 20.221, "b": 5.59, "c": 7.539, "beta": 104.26}, "sites": [["Tl", "4i", 0.3031, 0, 0.7745], ["Tl", "4i", 0.4195, 0, 0.3628], ["Bi", "2a", 0, 0, 0], ["Br", "2b", 0, 0.5, 0], ["Br", "4i", 0.078, 0, 0.3682], ["Br", "4i", 0.126, 0, 0.8913], ["Br", "4i", 0.2728, 0, 0.34]], "relaxed_in": "r²SCAN+rVV10", "starting_structure": "a calculated one from the Alexandria database"}, "ground_state": {"method": "r²SCAN+rVV10", "program": "our DFT code", "energy_above_hull_meV_per_atom": 65, "magnetic_order": "none"}, "notes_on_the_results": {"notes": ["Part of Tl 6p lies far down, among the s bands, which pull its lower mark down to −14.0 eV, and can pull its centre too, which comes out at −3.79 eV, so neither is given as a value.", "Part of Bi 6p lies far down, among the s bands, which pull its lower mark down to −13.5 eV, and can pull its centre too, which comes out at −4.66 eV, so neither is given as a value."]}, "run_times": {"this_property": ["Our DFT code, r²SCAN+rVV10 single point with density of states (12 atoms, 100 k-points, 968-point k-mesh for the density of states): 64 s on 16 vCPUs (Intel Xeon)."]}}